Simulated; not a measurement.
{"material": "amorphous SiO₂/largely crystalline HfO₂ with an oxide layer of 75% Zr and 25% Pr", "family": "dipole layers between amorphous silica and largely crystalline hafnia", "design": {"dopant": "Pr", "codopant": "Zr", "share": 75}, "added_cations_1e14_per_cm2": {"Pr": 1.81, "Zr": 5.44}, "method": "Learned potentials made this structure. NEP89 quenched the two films, and PET-MAD relaxed them, and then, with every mass set to 25 u, melted the middle of the stack at 5000 K, held it at 3200 K for 4.5 ps, cooled it to 1400 K in 9 ps and then to 100 K, and relaxed it. r²SCAN in our DFT code at 500 eV (PAW, Γ point, dipole correction) then relaxed it for up to 12 steps, towards 0.12 eV/Å. Atoms tagged 0 stayed where the potentials put them, and those tagged 2 moved as one body. The undoped stacks' and crystalline oxides' values were calculated beforehand in our DFT code, with the same PAW files. A threshold shift is the vacuum step of a blank, which is the same stack with a layer of HfO₂, less this stack's. The learned potential is poor for open 4f shells, so it melted La in place of Pr, and only the DFT relaxation tells the two apart. There Pr is trivalent, with its 4f electrons held in the core, so their levels are left out of the gap.", "check_against_measurements": "This method missed its check: for six elements, differences between mean shifts were 0.32 V off, where 0.25 was allowed and predicting no change gives 0.44. That supports a large change's direction, and not its size. The other quantities are unchecked. No measured shift was compared for Pr. No measured shift was compared for Zr.", "limits": "There is no silicon channel, gate metal or fixed charge, and the layer was put at the interface by hand. The potentials have no explicit long-range electrostatics. PET-MAD's energies favour large dipoles more than r²SCAN's do, so it probably exaggerates differences between layers. The slab's free faces can set its gap. The melt's height is fixed by an assumed volume for each oxide, which the added thickness mostly repeats.", "note": "This is one small glass. Its step scatters from glass to glass by 0.6 to 1.2 V, depending on the layer, so only the mean of many is a prediction. A state's shares are as our DFT code divides it among the atoms, and another division would give other shares.", "caution": "Some of these results are doubtful; see the notes after them.", "zero_of_the_shifts": "The blank only adds HfO₂ to HfO₂, which should shift nothing, yet its vacuum step lies 0.26 ± 0.05 V from that of the stack with no layer, for an unknown cause. So the zero of these shifts is unsure by about that much, and those from the blank were mostly more negative than the measured ones.", "threshold_shift_of_all_cells_V": {"mean": -0.261, "standard_error": 0.068, "cells": 128, "mean_from_the_stack_with_no_layer": 0.004}, "r2SCAN": {"vacuum_step_hafnia_less_silica_eV": -1.047, "slab_gap_eV": 4.182, "highest_filled_state_shares": {"O": 0.94, "Si": 0.02, "Hf": 0.02, "Pr": 0.0, "Zr": 0.02}, "lowest_empty_state_shares": {"O": 0.39, "Si": 0.0, "Hf": 0.6, "Pr": 0.0, "Zr": 0.0}, "threshold_shift_V": -0.876, "largest_force_left_eV_per_angstrom": 0.251, "dopants": {"Pr": {"effective_coordination_number": 5.11, "oxygen_bond_angstrom": 2.409, "share_of_its_oxygens_on_Si": 0.38, "share_of_its_oxygens_on_Hf": 0.25}, "Zr": {"effective_coordination_number": 4.48, "oxygen_bond_angstrom": 2.02, "share_of_its_oxygens_on_Si": 0.54, "share_of_its_oxygens_on_Hf": 0.25}}, "Si_O_Si_bridges": 41, "oxygens_on_one_Si": 14, "O_O_bonds": 0}, "structure_from_the_learned_potentials": {"cell_angstrom": [10.5, 10.5, 29.0], "elements": "O O O O O Si O Si O O O O Si O Si O Si O Si O O O O Si O Si Si Si O Si O O O Si O Si Si O Si Si O O Si O O Si O Si O O O O O O O Si Si O O O O Si O O O O O O Si O O Si O O O O Hf O Hf Hf Hf Hf O O O O O O O Hf O O O O O O Hf O Hf Hf O O O O O O Hf O O O O Hf O Hf O O O Hf O Hf O O O O Hf O O O O O Hf Hf Hf O O Hf Hf O O Hf O Hf Hf Hf O O O O O Pr O O O O Zr O O Zr O O Zr Zr Zr Pr Zr O O", "tags": "11101000101010011001111111101001000111111101001000110011101000000100001011211122222121222121112122121111212211212121222222112212221211111211211211111111111111111111111", "positions_angstrom": [[4.776, 1.498, 10.526], [2.368, 7.676, 9.763], [5.527, 6.17, 11.286], [7.817, 4.798, 7.863], [0.396, 6.729, 11.457], [1.522, 1.25, 6.112], [5.402, 3.393, 7.606], [4.64, 0.647, 6.244], [4.682, 1.856, 13.49], [2.52, 8.545, 5.292], [4.163, 4.548, 9.632], [1.077, 5.396, 6.593], [4.738, 0.298, 9.389], [9.558, 6.74, 7.824], [8.636, 4.002, 6.707], [9.364, 1.213, 9.27], [2.017, 6.989, 11.175], [3.071, 0.876, 5.998], [10.462, 2.067, 8.466], [2.138, 7.835, 12.603], [0.017, 9.279, 12.474], [7.516, 6.697, 9.607], [6.54, 0.177, 15.51], [0.411, 7.785, 12.781], [1.221, 1.906, 14.143], [8.126, 10.399, 15.247], [6.821, 9.729, 11.236], [1.106, 8.886, 6.01], [8.605, 2.703, 11.407], [4.436, 5.568, 5.611], [0.708, 10.421, 5.55], [0.899, 2.771, 9.635], [4.964, 9.688, 5.61], [10.241, 6.297, 6.405], [1.336, 2.779, 5.507], [8.593, 2.754, 14.879], [4.377, 5.074, 11.113], [8.21, 0.03, 11.18], [4.241, 2.169, 11.95], [9.16, 1.271, 10.9], [2.974, 5.743, 11.528], [9.414, 5.012, 9.935], [2.011, 4.146, 6.139], [0.194, 1.221, 11.576], [1.316, 8.785, 7.636], [4.153, 4.334, 8.091], [2.627, 1.924, 11.717], [5.995, 3.208, 6.082], [0.04, 7.7, 5.627], [4.352, 5.691, 7.232], [7.932, 5.857, 12.257], [9.585, 3.814, 14.072], [7.597, 3.036, 5.976], [9.241, 5.176, 5.738], [3.248, 10.077, 9.352], [1.2, 2.506, 11.203], [7.066, 6.693, 11.154], [9.753, 3.099, 7.448], [7.152, 8.207, 11.66], [5.626, 4.54, 5.217], [3.855, 8.33, 7.531], [4.02, 8.399, 5.902], [4.667, 7.1, 5.165], [5.421, 1.825, 5.478], [1.115, 1.322, 7.657], [5.944, 9.8, 9.857], [2.792, 3.655, 7.492], [5.012, 0.698, 7.828], [2.661, 8.774, 8.554], [3.067, 4.83, 5.097], [4.643, 3.768, 12.001], [8.626, 5.834, 8.793], [8.937, 6.808, 16.416], [10.456, 2.644, 18.992], [2.123, 2.054, 23.901], [0.433, 5.648, 18.27], [3.838, 9.623, 19.715], [9.085, 8.217, 19.983], [7.372, 8.452, 23.474], [2.121, 5.866, 22.379], [0.372, 8.453, 23.477], [0.372, 3.201, 23.477], [7.373, 6.979, 22.086], [9.102, 0.311, 20.129], [0.372, 9.703, 21.892], [0.466, 0.273, 18.213], [0.373, 1.73, 22.087], [5.623, 7.307, 23.901], [0.373, 4.453, 21.894], [3.831, 4.504, 19.799], [9.12, 9.746, 23.848], [5.563, 8.393, 20.11], [2.137, 5.693, 20.255], [3.82, 0.684, 18.311], [9.121, 2.054, 23.9], [5.371, 3.195, 19.655], [3.873, 8.452, 23.478], [7.371, 1.729, 22.086], [5.727, 1.645, 18.387], [5.621, 5.865, 22.379], [7.664, 2.714, 18.696], [1.847, 7.249, 16.278], [5.581, 5.692, 20.265], [7.25, 0.334, 18.229], [2.122, 7.305, 23.903], [9.086, 5.286, 20.117], [5.621, 0.616, 22.376], [9.122, 7.305, 23.902], [5.611, 0.41, 20.211], [2.069, 8.401, 19.75], [3.87, 4.451, 21.895], [5.565, 7.056, 18.643], [7.372, 9.702, 21.891], [0.28, 9.453, 19.746], [3.87, 9.702, 21.893], [5.345, 8.136, 14.515], [2.12, 9.747, 23.851], [2.121, 0.616, 22.377], [0.372, 6.98, 22.088], [9.122, 0.617, 22.375], [5.622, 2.056, 23.901], [5.621, 4.497, 23.853], [8.615, 1.189, 14.321], [2.344, 3.2, 19.664], [7.372, 3.201, 23.477], [3.872, 1.729, 22.088], [2.097, 0.37, 20.271], [3.872, 6.978, 22.09], [7.37, 4.452, 21.894], [2.119, 4.496, 23.854], [7.205, 4.299, 19.743], [9.122, 5.866, 22.378], [7.37, 9.503, 19.756], [3.839, 5.718, 18.197], [3.219, 10.058, 13.78], [1.934, 1.611, 18.483], [2.113, 7.013, 18.245], [9.121, 4.495, 23.85], [0.131, 8.168, 18.011], [9.129, 1.364, 18.007], [5.622, 9.747, 23.85], [0.505, 4.356, 19.766], [8.987, 6.792, 18.434], [3.872, 3.201, 23.478], [3.981, 8.251, 18.104], [2.892, 4.336, 14.772], [9.321, 2.63, 16.353], [5.105, 2.678, 16.762], [7.182, 5.603, 18.266], [7.376, 6.754, 14.666], [0.848, 3.861, 11.976], [9.102, 10.299, 16.561], [7.262, 8.091, 18.218], [5.942, 10.3, 12.423], [1.357, 0.079, 13.427], [1.812, 2.649, 16.822], [10.434, 7.078, 14.122], [5.138, 10.094, 14.164], [0.907, 9.713, 15.078], [7.096, 3.362, 14.792], [10.307, 8.36, 15.925], [1.132, 3.451, 15.189], [9.438, 4.447, 11.855], [3.407, 6.756, 14.668], [5.054, 3.49, 14.998], [5.359, 5.466, 15.031], [8.424, 8.909, 14.653]]}, "structure_after_r2SCAN": {"cell_angstrom": [10.5, 10.5, 29.0], "elements": "O O O O O Si O Si O O O O Si O Si O Si O Si O O O O Si O Si Si Si O Si O O O Si O Si Si O Si Si O O Si O O Si O Si O O O O O O O Si Si O O O O Si O O O O O O Si O O Si O O O O Hf O Hf Hf Hf Hf O O O O O O O Hf O O O O O O Hf O Hf Hf O O O O O O Hf O O O O Hf O Hf O O O Hf O Hf O O O O Hf O O O O O Hf Hf Hf O O Hf Hf O O Hf O Hf Hf Hf O O O O O Pr O O O O Zr O O Zr O O Zr Zr Zr Pr Zr O O", "tags": "11101000101010011001111111101001000111111101001000110011101000000100001011211122222121222121112122121111212211212121222222112212221211111211211211111111111111111111111", "positions_angstrom": [[4.715, 1.578, 10.452], [2.36, 7.733, 9.785], [5.272, 6.354, 11.098], [7.817, 4.798, 7.863], [0.196, 6.902, 11.231], [1.522, 1.25, 6.112], [5.402, 3.393, 7.606], [4.64, 0.647, 6.244], [4.296, 1.862, 13.312], [2.52, 8.545, 5.292], [4.202, 4.43, 9.636], [1.077, 5.396, 6.593], [4.686, 0.333, 9.37], [9.558, 6.74, 7.824], [8.636, 4.002, 6.707], [9.377, 1.145, 9.231], [1.838, 6.969, 11.104], [3.071, 0.876, 5.998], [10.462, 2.067, 8.466], [1.92, 7.623, 12.638], [0.012, 9.377, 12.308], [7.455, 6.731, 9.521], [6.08, 0.519, 15.256], [0.183, 7.843, 12.622], [1.358, 2.133, 13.868], [7.657, 10.686, 15.052], [6.684, 9.767, 11.247], [1.106, 8.886, 6.01], [8.346, 2.681, 11.225], [4.436, 5.568, 5.611], [0.708, 10.421, 5.55], [0.732, 2.911, 9.624], [4.964, 9.688, 5.61], [10.241, 6.297, 6.405], [1.336, 2.779, 5.507], [8.039, 2.979, 14.656], [4.22, 5.144, 11.048], [8.092, 0.036, 11.18], [4.079, 2.306, 11.784], [9.034, 1.269, 10.83], [2.716, 5.64, 11.281], [9.344, 5.022, 9.959], [2.011, 4.146, 6.139], [0.032, 1.363, 11.582], [1.316, 8.785, 7.636], [4.153, 4.334, 8.091], [2.513, 2.239, 11.41], [5.995, 3.208, 6.082], [0.04, 7.7, 5.627], [4.352, 5.691, 7.232], [7.602, 5.831, 12.122], [9.251, 3.922, 13.985], [7.597, 3.036, 5.976], [9.241, 5.176, 5.738], [3.205, 10.112, 9.322], [1.001, 2.678, 11.197], [6.86, 6.751, 11.009], [9.753, 3.099, 7.448], [7.005, 8.221, 11.64], [5.626, 4.54, 5.217], [3.855, 8.33, 7.531], [4.02, 8.399, 5.902], [4.667, 7.1, 5.165], [5.421, 1.825, 5.478], [1.115, 1.322, 7.657], [5.87, 9.82, 9.836], [2.792, 3.655, 7.492], [5.012, 0.698, 7.828], [2.661, 8.774, 8.554], [3.067, 4.83, 5.097], [4.559, 3.9, 12.029], [8.626, 5.834, 8.793], [8.231, 7.226, 16.226], [9.625, 3.122, 18.723], [1.244, 2.568, 23.664], [-0.419, 6.117, 18.068], [2.994, 10.153, 19.481], [8.261, 8.712, 19.747], [6.493, 8.966, 23.237], [1.242, 6.379, 22.142], [-0.507, 8.967, 23.24], [-0.507, 3.715, 23.239], [6.493, 7.492, 21.849], [8.246, 0.792, 19.906], [-0.508, 10.217, 21.655], [-0.336, 0.757, 18.02], [-0.506, 2.244, 21.849], [4.744, 7.821, 23.663], [-0.506, 4.967, 21.656], [2.971, 5.018, 19.561], [8.241, 10.26, 23.61], [4.709, 8.897, 19.891], [1.278, 6.214, 20.0], [2.98, 1.219, 18.085], [8.242, 2.568, 23.663], [4.48, 3.729, 19.312], [2.994, 8.965, 23.24], [6.492, 2.243, 21.849], [4.917, 2.117, 18.155], [4.742, 6.379, 22.141], [6.824, 3.119, 18.635], [1.115, 7.628, 16.097], [4.709, 6.199, 20.035], [6.379, 0.755, 17.99], [1.242, 7.819, 23.665], [8.217, 5.783, 19.889], [4.742, 1.13, 22.139], [8.243, 7.819, 23.664], [4.751, 0.914, 19.988], [1.261, 8.909, 19.582], [2.991, 4.965, 21.658], [4.732, 7.556, 18.434], [6.492, 10.216, 21.653], [-0.529, 9.946, 19.529], [2.991, 10.215, 21.656], [5.003, 8.376, 14.504], [1.24, 10.26, 23.613], [1.242, 1.13, 22.14], [-0.507, 7.494, 21.85], [8.243, 1.131, 22.138], [4.743, 2.57, 23.664], [4.742, 5.011, 23.615], [8.252, 1.433, 14.131], [1.483, 3.725, 19.394], [6.493, 3.715, 23.24], [2.993, 2.243, 21.85], [1.25, 0.896, 20.035], [2.992, 7.492, 21.853], [6.49, 4.966, 21.656], [1.24, 5.01, 23.616], [6.335, 4.774, 19.517], [8.243, 6.38, 22.14], [6.522, 9.97, 19.538], [3.024, 6.202, 17.922], [2.748, 9.897, 13.937], [1.083, 2.131, 18.221], [1.266, 7.486, 18.108], [8.242, 5.009, 23.613], [-0.603, 8.605, 17.832], [8.275, 1.754, 17.847], [4.743, 10.261, 23.612], [-0.365, 4.822, 19.53], [8.148, 7.259, 18.238], [2.993, 3.715, 23.24], [3.144, 8.751, 17.882], [2.583, 4.732, 14.441], [8.235, 2.936, 16.239], [4.591, 2.994, 16.375], [6.341, 6.066, 18.043], [6.938, 7.059, 14.348], [0.538, 3.973, 12.035], [8.39, 10.584, 16.482], [6.43, 8.547, 18.018], [5.702, 10.296, 12.364], [1.022, 0.219, 13.496], [1.039, 3.158, 16.516], [9.922, 7.261, 13.888], [4.714, 10.3, 14.046], [0.203, 10.217, 15.115], [6.649, 3.628, 14.168], [9.73, 8.623, 15.737], [0.86, 3.749, 14.689], [9.059, 4.409, 11.828], [3.037, 7.112, 14.783], [4.652, 3.814, 14.624], [5.01, 5.745, 14.835], [8.002, 9.24, 14.394]]}, "notes_on_the_results": {"known_limit": "Where our DFT code holds a lanthanide's 4f shell in the core, it uses pslibrary's PAW files with an added f projector. That projector was set by agreement with VASP, so a repeat in VASP isn't wholly independent. "}, "run_times": ["melt and quench of 2 cells with the learned potential PET-MAD, 64 runs (167 atoms): 2,138 to 7,939 s each on 4 vCPUs (AMD EPYC, Intel Xeon).", "r²SCAN relaxation in our DFT code, 128 runs (167 atoms): 136 to 1,283 s each on 16 vCPUs (AMD EPYC, Intel Xeon).", "HSE06 single point in our DFT code, 4 runs (167 atoms): 531 to 1,352 s each on 16 vCPUs (AMD EPYC, Intel Xeon)."]}